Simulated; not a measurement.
{"formula": "Ag2B2SeS3", "space_group": "C2", "property": "point defect", "of": {"defect": "S vacancy", "site": ["S", "4c", 0.2593, 0.2235, 0.3529]}, "method": {"name": "HSE06 supercell at one k-point, with the atoms held where r²SCAN left them after a search in PBEsol, and corrected for its size", "program": "VASP 6.6.1, with our DFT code for the band gap and the permittivities, and pydefect 0.10.1 for the correction", "known_error": "Seven anion vacancies' levels were 0.5 eV from measured ones on average."}, "notes": ["The remaining notes are on the crystal's structure and ground state.", "r²SCAN puts Cu's and Ag's filled d levels too high, so such a compound's gap is typically 0.6 to 1.1 eV too narrow, and can close."], "caution": "Some of these results are doubtful; see the notes after them.", "values": {"host_band_gap_eV": 2.75, "stable_charges": [2, 0, -1, -2], "transition_levels": [{"charges": "+2/0", "above_valence_band_eV": 0.97, "below_conduction_band_eV": 1.78}, {"charges": "0/-1", "above_valence_band_eV": 2.02, "below_conduction_band_eV": 0.73}, {"charges": "-1/-2", "above_valence_band_eV": 2.34, "below_conduction_band_eV": 0.41}]}, "structure": {"cell": {"a": 10.075, "b": 5.472, "c": 5.699, "beta": 121.21}, "sites": [["Ag", "4c", 0.1391, 0, 0.8991], ["B", "4c", 0.1289, 0.463, 0.3893], ["Se", "2a", 0, 0.6348, 0], ["S", "2b", 0, 0.296, 0.5], ["S", "4c", 0.2593, 0.2235, 0.3529]], "relaxed_in": "r²SCAN", "starting_structure": "a guess, made by putting other elements into a known structure and scaling its cell"}, "ground_state": {"method": "r²SCAN", "program": "our DFT code", "energy_above_hull_meV_per_atom": 83, "magnetic_order": "none"}, "notes_on_the_results": {"notes": ["Charges from +2 to −2 were calculated, in a supercell of 48 atoms whose images lie 9.8 Å apart. There, at one mean-value k-point, away from Γ, VASP relaxed 15 defect structures with PBEsol, and then, with r²SCAN, the best at each charge that the defect held. A relaxation stops, often at its first step in the second functional, once it is predicted to gain under 4 meV more in the first or 8 meV in the second, and that gain is counted. One that runs out of steps may have up to 50 meV left. The size correction (after Kumagai and Oba) uses a static permittivity of 9.3 to 10.5 by axis. Of two sites it is on the one that is lowest at a charge of +2, by 0.39 eV in PBEsol. Its other charges were started only there, and on another site its levels may differ.", "VASP then ran HSE06 on five of the defect's structures and on the perfect cell, with the atoms held. Those are the states that were stable in r²SCAN or might become so, and the hybrid hasn't tested any other charge. The valence-band top is the perfect cell's highest level, moved by r²SCAN's step from its k-point to the true top, and the gap of 2.7 eV is HSE06's by our DFT code.", "As the Fermi level rises through the gap, the defect's charge goes from +2 to 0, then −1, then −2. (+2/0) lies 0.97 eV above the valence-band top and 1.78 eV below the conduction-band bottom. It takes more than one electron at once (negative U), and there the charge +1 lies 0.34 eV higher. (0/−1) lies 2.02 eV above the valence-band top and 0.73 eV below the conduction-band bottom. (−1/−2) lies 2.34 eV above the valence-band top and 0.41 eV below the conduction-band bottom.", "Counting from the valence-band top, the study from r²SCAN's energies, in the same gap, has (+2/0) at 0.83 eV; (0/−1) at 2.01 eV; (−1/−2) at 2.30 eV.", "At a charge of +2, its 2 nearest B (at first 1.94 Å away) move about 0.8 Å outwards. At a charge of 0, one Ag atom nearby moves 2.3 Å, into the empty site, and then has 2 B at 2.21 to 2.25 Å and 1 Ag at 2.86 Å. At a charge of −1, with one unpaired electron and 65% of the atoms' spin on two B and one Ag, one Ag atom nearby moves 2.3 Å, into the empty site, and then has 2 B at 2.21 Å and 2 Ag at 2.78 to 3.15 Å. At a charge of −2, one Ag atom nearby moves 2.6 Å, into the empty site, and then has 2 B at 2.13 Å and 2 Ag at 2.70 to 3.03 Å.", "At a charge of −2 at least one starting structure didn't settle, or rearranged the whole cell, and is left out.", "At a charge of 0, −1 and −2 it has in effect become Ag on S's site beside a vacancy of Ag. No barrier to that change was calculated, so a plain vacancy may persist, with other levels. Only the nearest neighbours are listed, so longer bonds may be left out.", "HSE06 often makes so wide a gap too narrow, by a few tenths of an eV or, in the widest, by over 2 eV, so levels may lie further from one edge or both than is given, and one just inside the true gap may be missed."]}, "run_times": {"this_property": ["Our DFT code, r²SCAN single point (8 atoms, 72 k-points): 8 s on 4 vCPUs (Intel Xeon).", "Our DFT code, HSE06 single point with band energies (8 atoms, 75 k-points, bands at 6 k-points): 50 s on 16 vCPUs (Intel Xeon).", "Our DFT code, r²SCAN single point with band energies (8 atoms, 135 k-points, bands at 4 k-points): 12 s on 4 vCPUs (Intel Xeon).", "Our DFT code, r²SCAN DFPT Γ-point phonons, permittivity and Born charges with their ground state (8 atoms, 120 k-points, further k-points of its own for the field's response): 37 s on 16 vCPUs (AMD EPYC).", "pydefect, finite-size charge corrections, 20 runs: 1 to 4 s each on 4 vCPUs, summing to 45 s.", "Its runs, timed or not, include those on the perfect crystal, and the semilocal search for the defect's structures."]}}